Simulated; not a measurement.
{"formula": "MgCoGe", "space_group": "Pnma", "property": "electric field gradients and quadrupole couplings", "method": {"name": "r²SCAN", "program": "dft", "known_error": "In our tests on 74 crystals, none a known magnet or with a U, 83 quadrupole couplings lay typically 10% from the measured ones, but small ones can be far off, and in four salts with nearly degenerate d orbitals Fe's Mössbauer splittings were mostly 1.6 to 3 times too large."}, "notes": ["The gradients are for atoms at rest. Vzz is the tensor's principal value of largest size. A coupling is the size of eQVzz/h, for the isotope's tabulated quadrupole moment Q (Stone, IAEA, INDC(NDS)-0833, 2021).", "The gradients are those of the magnetic state, whose order, uneven filling of the orbitals or slight distortion can give a site a gradient or an asymmetry that the structure's symmetry forbids. Where it makes a site's atoms differ, the largest is given. An NQR line leaves out the hyperfine field of that order, which would split it.", "The remaining notes are on the crystal's structure and ground state.", "r²SCAN puts the magnetic metals Cr, Fe and Co too low in energy beside many of their compounds, so one that has been made can seem unstable, most of all where that element is among its competing phases.", "r²SCAN can give a metal moments that are too large, or that the real one lacks, and can choose the wrong order."], "caution": "Some of these results are doubtful; see the notes after them.", "structure": {"cell": {"a": 6.536, "b": 3.974, "c": 6.825}, "sites": [["Mg", "4c", 0.0019, 0.25, 0.1802], ["Co", "4c", 0.3561, 0.25, 0.9514], ["Ge", "4c", 0.2088, 0.25, 0.625]], "relaxed_in": "r²SCAN", "starting_structure": "a calculated one from the Open Quantum Materials Database"}, "values": {"sites": {"Mg": {"Vzz_1e21_V_per_m2": -1.15, "asymmetry": 0.23, "isotope": "25Mg", "quadrupole_coupling_size_MHz": 5.55, "highest_NQR_line_MHz": 1.65}, "Co": {"Vzz_1e21_V_per_m2": 2.43, "asymmetry": 0.4, "Vzz_axis": "at 33° to its shortest bond (to Ge)", "isotope": "59Co", "quadrupole_coupling_size_MHz": 24.7, "highest_NQR_line_MHz": 5.2}, "Ge": {"Vzz_1e21_V_per_m2": 8.04, "asymmetry": 0.05, "isotope": "73Ge", "quadrupole_coupling_size_MHz": 38.1, "highest_NQR_line_MHz": 6.35}}}, "ground_state": {"method": "r²SCAN", "program": "dft", "energy_above_hull_meV_per_atom": 16, "magnetic_order": "antiferromagnetic"}, "notes_on_the_results": {"notes": ["By Löwdin's projections, Co's d orbitals hold 8.06 electrons, and dxy + dx²−y² − (dxz + dyz)/2 − dz² is +0.10, with z along the axis of Vzz. These counts move charge from anions to cations, so they compare only between sites with like neighbours, and to about 0.03 electron. A positive imbalance makes Vzz more positive, but uneven p orbitals, which aren't counted, often outweigh it.", "At Mg and Ge, a coarser mesh of k-points may change the gradient by up to a quarter, or by 0.04 × 10²¹ V/m² where it is small.", "The remaining notes are on the crystal's structure and ground state.", "The crystal lies 16 meV per atom above another structure of this formula, one from the Materials Project in space group P4/nmm.", "In its magnetic order, a distortion strains the crystal by up to 0.2%, which is averaged out in the structure that is given."]}, "run_times": {"this_property": ["r²SCAN single point with electric field gradients, 2 runs (24 atoms, spin-polarised): 2.4 min (256 k-points) and 4.3 min (560 k-points) on 16 vCPUs (Intel Xeon).", "r²SCAN single point (24 atoms, 256 k-points, spin-polarised): 3.0 min on 16 vCPUs (Intel Xeon).", "Together these used 2.6 vCPU-hours."]}}